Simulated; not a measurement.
{"formula": "Ba2Rh3Ir2B4", "space_group": "Fmmm", "property": "plasma frequency and Fermi velocity", "method": {"name": "r²SCAN", "program": "The DFT code and BoltzTraP2 26.3.1", "known_error": "In our tests on 28 metals, its plasma frequencies missed the measured ones by 13% in the median and were mostly too high, most of all in the magnets Fe and FeSn, at 1.7 and 2.6 times the measured."}, "notes": ["BoltzTraP2 interpolated the bands from 636 irreducible k-points. The sums over the Fermi surface are at 300 K, without spin–orbit coupling. The plasma frequency is Drude's, unscreened. All electrons are taken to have one mean free path λ, which isn't calculated. Correlations that make electrons heavier are left out."], "structure": {"cell": {"a": 5.599, "b": 10.525, "c": 11.311}, "sites": [["Ba", "8i", 0, 0, 0.357], ["Rh", "4a", 0, 0, 0], ["Rh", "8e", 0.25, 0.25, 0], ["Ir", "8f", 0.25, 0.25, 0.25], ["B", "16m", 0, 0.1677, 0.1283]], "relaxed_in": "r²SCAN", "starting_structure": "a calculated one, made by putting other elements into a structure from the Materials Project or the Crystallography Open Database and relaxing it with the learned potential PET-OMat"}, "values": {"plasma_frequency_eV": 3.0, "rms_fermi_velocity_1e5_m_per_s": 3.47, "resistivity_times_mean_free_path_1e-16_ohm_m2": 21.4, "lowest_plasma_frequency_eV": 2.62, "highest_plasma_frequency_eV": 3.25, "resistivity_times_mean_free_path_along_best_axis_1e-16_ohm_m2": 18.6, "resistivity_times_mean_free_path_along_worst_axis_1e-16_ohm_m2": 24.0}, "ground_state": {"method": "r²SCAN", "program": "dft", "energy_above_hull_meV_per_atom": 7, "magnetic_order": "none"}, "notes_on_the_results": {"notes": ["The plasma frequency is 3.25 eV along a, 3.10 along c and 2.62 along b, with a root mean square of 3.00. On their own k-mesh, these sums have 0.43 states per eV and atom at the Fermi level.", "The resistivity times λ is 18.6 × 10⁻¹⁶ Ω m² along a, 22.4 along c and 24.0 along b, with a harmonic mean of 21.4."]}, "run_times": {"this_property": ["r²SCAN single point with band energies, 5 runs (11 atoms, 256 k-points): from 11 s (bands at 240 k-points) to 20 s (bands at 320 k-points) on 16 vCPUs (AMD EPYC), summing to 80 s.", "BoltzTraP2, band interpolation and Boltzmann transport, 3 runs (11 atoms, 4 bands): from 4 s (99 irreducible k-points) to 4 s (636 irreducible k-points) on 4 vCPUs (Intel Xeon), summing to 12 s.", "Together these used 22 vCPU-minutes."]}}